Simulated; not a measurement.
{"formula": "C14H14CuIN2O2", "space_group": "Pc", "property": "spin–orbit splittings at the band edges", "method": {"name": "r²SCAN with spin–orbit coupling", "program": "dft", "known_error": "In our tests on 11 semiconductors with no atom heavier than tellurium, r²SCAN's split-off energies were typically 5% under the measured ones (in Carrier and Wei, arXiv:cond-mat/0403409), while its gaps are usually too narrow, and its spin splittings have had only one test against measurement (Sakano et al., arXiv:1205.3005)."}, "notes": ["The bands, and so the gap, were made self-consistent with spin–orbit coupling, with no atom moved.", "Coordinates of k are in the reciprocal axes of the conventional cell.", "The remaining notes are on the crystal's structure and ground state.", "r²SCAN binds monovalent Cu in halides too weakly against divalent Cu and the metal, by 0.3 to 0.5 eV for each Cu atom in our tests against measurement. So it makes the real CuCl, CuBr and CuI unstable, and halides with less Cu too stable.", "r²SCAN+rVV10 puts Cu's and Ag's filled d levels too high, so such a compound's gap is typically 0.6 to 1.1 eV too narrow, and can close."], "caution": "Some of these results are doubtful; see the notes after them.", "values": {"r²SCAN_gap_without_the_coupling_eV": 0.92, "r²SCAN_gap_with_the_coupling_eV": 0.89, "valence_top_at": "near k = (0.42, 0, 0.04)", "conduction_bottom_at": "Γ", "valence_spin_splitting_meV": 0, "valence_spin_splitting_coefficient_α_eV_Å": 0.12, "conduction_spin_splitting_meV": 0, "conduction_spin_splitting_coefficient_α_eV_Å": "under 0.05"}, "structure": {"cell": {"a": 12.209, "b": 4.103, "c": 14.932, "beta": 107.27}, "sites": [["N", "2a", -0.0001, 0.0294, -0.0014], ["N", "2a", 0.2717, 0.024, 0.5642], ["H", "2a", 0.0788, 0.2641, 0.6122], ["H", "2a", 0.1921, 0.2718, 0.1384], ["H", "2a", 0.328, 0.1622, 0.292], ["H", "2a", 0.3665, 0.321, 0.504], ["H", "2a", 0.4076, 0.1652, 0.914], ["H", "2a", 0.5148, 0.1323, 0.423], ["H", "2a", 0.5205, 0.4302, 0.6534], ["H", "2a", 0.5543, 0.2542, 0.9763], ["H", "2a", 0.7133, 0.264, 0.2712], ["H", "2a", 0.7554, 0.1187, 0.7366], ["H", "2a", 0.7545, 0.451, 0.9676], ["H", "2a", 0.8612, 0.1791, 0.2832], ["H", "2a", 0.9059, 0.3257, 0.8917], ["H", "2a", 0.9438, 0.1449, 0.7], ["Cu", "2a", 0.1355, 0.0007, 0.4505], ["C", "2a", 0.0068, 0.103, 0.5824], ["C", "2a", 0.2648, 0.1128, 0.1441], ["C", "2a", 0.3428, 0.0522, 0.2307], ["C", "2a", 0.3639, 0.2126, 0.5695], ["C", "2a", 0.4359, 0.1507, 0.7361], ["C", "2a", 0.4479, 0.2772, 0.6527], ["C", "2a", 0.4972, 0.1296, 0.9161], ["C", "2a", 0.5173, 0.2518, 0.8276], ["C", "2a", 0.7555, 0.2725, 0.1428], ["C", "2a", 0.7723, 0.1436, 0.2399], ["C", "2a", 0.8259, 0.294, 0.002], ["C", "2a", 0.8373, 0.1695, 0.0914], ["C", "2a", 0.9087, 0.2215, 0.9591], ["C", "2a", 0.9294, 0.0366, 0.6313], ["O", "2a", 0.5955, 0.4394, 0.8292], ["O", "2a", 0.6788, 0.4652, 0.1063], ["I", "2a", 0.1358, 0.4997, 0.8426]], "relaxed_in": "r²SCAN+rVV10", "starting_structure": "a measured one from the Crystallography Open Database"}, "ground_state": {"method": "r²SCAN+rVV10", "program": "dft", "energy_above_hull_meV_per_atom": 211, "magnetic_order": "none"}, "notes_on_the_results": {"notes": ["r²SCAN's gap with the coupling, 0.89 eV, is well under HSE06's with spin–orbit coupling, 1.60, which can make the spin splittings many times too large.", "Without the coupling, the valence edge at the zone-boundary point k = (0.5, 0, 0) has three levels within 70 meV. With it, the second pair of levels there lies 41 meV lower than the first, and the third 107 meV lower. The closest fit to one threefold level has a split-off energy of 73 meV. That doesn't count as a value, since without the coupling another level lies only 28 meV beyond them, and may be among those pairs.", "Without the coupling, the conduction edge isn't a threefold level that lies clear of the other bands, so it gets no split-off energy.", "Spins at the valence edge: the band's two branches lie within 1 meV of each other. Near the zone-boundary point k = (0.5, 0, 0) they part by 2αk, with a linear coefficient α of 0.12 eV Å along [0 1 0] and next to nothing across it. The spins keep mostly to one axis, roughly along [3 0 1]. Their component along it makes up 100% of their squared length, with each direction of k weighted by its splitting squared. Rashba's pattern makes up 49% of the spins' squared length, with the same weights.", "Spins at the conduction edge: the band's two branches lie within 1 meV of each other. Near Γ they have no splitting that is linear in k, or one with a coefficient under 0.05 eV Å. The fit gives about 0.006, which is too small to be resolved here.", "The remaining notes are on the crystal's structure and ground state.", "Its volume ends 6% smaller than in the measured structure from which it began. The calculation leaves out thermal and zero-point expansion."]}, "run_times": {"this_property": ["r²SCAN single point, 2 runs (68 atoms): 13 s (16 k-points) and 38 s (60 k-points) on 16 vCPUs (AMD EPYC).", "r²SCAN single point with band energies, 2 runs (68 atoms, 40 k-points): 34 s (bands at 10 k-points) and 65 s (bands at 86 k-points) on 16 vCPUs (AMD EPYC).", "r²SCAN+SOC single point with band energies (68 atoms, 24 k-points, with a search for the band edges over many further k-points): 3.7 min on 16 vCPUs (AMD EPYC).", "Together these used 99 vCPU-minutes."]}}